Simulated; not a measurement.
{"formula": "MnO(PO4)", "space_group": "C2/c", "property": "orbital make-up of the electronic states", "method": {"name": "r²SCAN+U (U = 1.7 eV on Mn), with Löwdin's projections of the states", "program": "our DFT code", "known_error": "In our tests on eleven compounds of Cr to Ni, VASP's U, which acts on other orbitals than our DFT code's, gave the d states 1 to 9 points more of the valence edge, in one made the lowest empty state another band's, and moved the d states' centre up by up to 0.4 eV and the anion's p down by up to 0.6 in the five where those were compared, while another choice of orbitals often changes a share by 10 to 60% of itself."}, "notes": ["Our DFT code projects the states on free atoms' orbitals, made orthogonal by Löwdin's method, and our own script averages over energy, so counts and shares are approximate.", "A shell's centre is the mean energy of the middle 80% of its filled states, over all its element's atoms, and its marks are the means around their 10% and 90% points. Its count includes its share of the bonds, so a formally empty shell has one too.", "What a shell has below the lowest energy that is counted, as in the 2s bands of N, O and F, is left out, so its count can be short.", "Energies are from the valence-band top, and states are counted down to −12 eV. A shell may have gaps between its marks, so its centre is a mean and needn't be a level. Weight in a distant band can pull a mark far out, and the centre too.", "The U lowers the filled states of the shell that it acts on and raises the empty ones, so these figures depend on its size.", "The shares of the highest filled and the lowest empty state are means over any states that are degenerate with them. Those within 0.3 eV can differ, since a flatter band nearby can outweigh that state.", "The rest of the states lies in shells that aren't named, such as most elements' outer s, or in no orbital, as between the atoms. Most metals' empty p shells aren't projected on, so their neighbours' counts and shares take in part of that weight.", "The remaining notes are on the crystal's structure and ground state.", "A non-collinear magnetic order, of which none was calculated, may be lower.", "In our tests on oxides, the gap in r²SCAN with a U missed measured ones by 0.5 eV on average, and was about as often too wide as too narrow.", "r²SCAN+U can choose the wrong magnetic order, or give one to a crystal that really has none."], "caution": "The crystal's structure or ground state is in some doubt; see the notes after the results.", "values": {"filled_shells": {"Mn 3d": {"electrons_per_atom": 4.7, "centre_eV": -4.29, "lower_mark_eV": -6.4, "upper_mark_eV": -1.2}, "P 3p": {"electrons_per_atom": 1.0, "centre_eV": -5.05, "lower_mark_eV": -6.6, "upper_mark_eV": -2.1}, "O 2p": {"electrons_per_atom": 4.9, "centre_eV": -2.96, "lower_mark_eV": -6.5, "upper_mark_eV": -0.4}}, "shares_within_0.3_eV_of_the_valence_band_top_percent": {"O 2p": 92, "Mn 3d": 6, "the rest": 1}, "shares_within_0.3_eV_of_the_conduction_band_bottom_percent": {"O 2p": 96, "Mn 3d": 1, "the rest": 2}, "shares_of_the_highest_filled_state_percent": {"O 2p": 90, "Mn 3d": 8, "the rest": 1}, "shares_of_the_lowest_empty_state_percent": {"O 2p": 97, "Mn 3d": 1, "the rest": 2}}, "structure": {"cell": {"a": 7.088, "b": 7.048, "c": 7.063, "beta": 119.26}, "sites": [["Mn", "4c", 0.25, 0.25, 0], ["P", "4e", 0, 0.1249, 0.25], ["O", "4e", 0, 0.6621, 0.25], ["O", "8f", 0.1052, 0.2627, 0.1598], ["O", "8f", 0.1717, 0.0041, 0.4333]], "relaxed_in": "r²SCAN+U (U = 1.7 eV on Mn)", "starting_structure": "a calculated one from the Open Quantum Materials Database"}, "ground_state": {"method": "r²SCAN+U", "program": "our DFT code", "energy_above_hull_meV_per_atom": 165, "magnetic_order": "antiferromagnetic"}, "notes_on_the_results": {"notes": ["The remaining notes are on the crystal's structure and ground state.", "In its magnetic order, a distortion shifts atoms by up to 0.01 Å, which is averaged out in the structure that is given."]}, "run_times": {"this_property": ["Our DFT code, r²SCAN+U single point with density of states (28 atoms, 140 k-points, 648-point k-mesh for the density of states, spin-polarised): 12 min on 16 vCPUs (AMD EPYC)."]}}